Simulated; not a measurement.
{"formula": "KN5", "space_group": "Pnma", "property": "infrared spectrum", "method": {"name": "r²SCAN, from the harmonic vibrations at Γ and the Born charges", "program": "dft", "known_error": "In our tests of r²SCAN on 200 measured infrared and Raman lines of 41 crystals, half of the frequencies were within 1.6% and nine in ten within 7%, soft ones worst, but no intensity was compared with a measurement."}, "notes": ["By symmetry, the optical modes are 10Ag + 8B1g + 10B2g + 8B3g, seen in Raman spectra alone; 9B1u + 7B2u + 9B3u, seen in infrared spectra alone; and 8Au, seen in neither.", "Only a few kinds of bond are examined in naming a mode's motion, so it may also stretch others.", "The lines are at their harmonic, transverse frequencies. Stability away from Γ wasn't calculated. Intensities are areas, averaged over directions and for a mole of the formula as it's written. A relative one has the largest as 100, and is null where symmetry forbids the line. Brackets give the direction of the field that is absorbed. Only the main shares of the kinetic energy are given.", "The remaining notes are on the crystal's structure and ground state.", "One of its competing phases is an azide, and r²SCAN makes azides too stable beside N₂. So an azide can seem stable though the real one would release energy by giving off N₂.", "The gap in r²SCAN is typically 20 to 30% too narrow, by our tests."], "caution": "Some of these results are doubtful; see the notes after them.", "values": {"infrared_active_lines": 25, "strongest_line_cm-1": 157, "its_intensity_km_per_mol": 58.5, "total_intensity_km_per_mol": 229, "highest_polar_longitudinal_frequency_cm-1": 1258, "lines": [{"frequency_cm-1": 49, "symmetry": "Au", "relative_intensity": null, "raman_active": false, "kinetic_energy": "N 79%, K 21%", "motion": "turns N₅ groups"}, {"frequency_cm-1": 53, "symmetry": "Ag", "relative_intensity": null, "raman_active": true, "kinetic_energy": "N 61%, K 39%"}, {"frequency_cm-1": 64, "symmetry": "B1g", "relative_intensity": null, "raman_active": true, "kinetic_energy": "N 69%, K 31%"}, {"frequency_cm-1": 69, "symmetry": "B2g", "relative_intensity": null, "raman_active": true, "kinetic_energy": "N 73%, K 27%"}, {"frequency_cm-1": 69, "symmetry": "B2u (∥ b)", "relative_intensity": 2, "raman_active": false, "kinetic_energy": "N 98%", "motion": "turns N₅ groups"}, {"frequency_cm-1": 72, "symmetry": "B3u (∥ a)", "relative_intensity": 1, "raman_active": false, "kinetic_energy": "N 59%, K 41%", "motion": "shifts N₅ groups"}, {"frequency_cm-1": 74, "symmetry": "B3g", "relative_intensity": null, "raman_active": true, "kinetic_energy": "N 100%"}, {"frequency_cm-1": 77, "symmetry": "B1g", "relative_intensity": null, "raman_active": true, "kinetic_energy": "N 100%", "motion": "turns N₅ groups"}, {"frequency_cm-1": 85, "symmetry": "Ag", "relative_intensity": null, "raman_active": true, "kinetic_energy": "N 73%, K 27%", "motion": "shifts N₅ groups"}, {"frequency_cm-1": 87, "symmetry": "Au", "relative_intensity": null, "raman_active": false, "kinetic_energy": "N 95%", "motion": "shifts N₅ groups"}, {"frequency_cm-1": 90, "symmetry": "B1u (∥ c)", "relative_intensity": 1, "raman_active": false, "kinetic_energy": "N 75%, K 25%", "motion": "turns N₅ groups"}, {"frequency_cm-1": 92, "symmetry": "B2u (∥ b)", "relative_intensity": 8, "raman_active": false, "kinetic_energy": "N 94%", "motion": "turns N₅ groups"}, {"frequency_cm-1": 95, "symmetry": "B3g", "relative_intensity": null, "raman_active": true, "kinetic_energy": "N 76%, K 24%"}, {"frequency_cm-1": 98, "symmetry": "B2g", "relative_intensity": null, "raman_active": true, "kinetic_energy": "N 87%"}, {"frequency_cm-1": 105, "symmetry": "Ag", "relative_intensity": null, "raman_active": true, "kinetic_energy": "K 61%, N 39%"}, {"frequency_cm-1": 112, "symmetry": "B1u (∥ c)", "relative_intensity": 8, "raman_active": false, "kinetic_energy": "N 95%", "motion": "shifts N₅ groups"}, {"frequency_cm-1": 113, "symmetry": "B1g", "relative_intensity": null, "raman_active": true, "kinetic_energy": "N 95%", "motion": "turns N₅ groups"}, {"frequency_cm-1": 113, "symmetry": "B2g", "relative_intensity": null, "raman_active": true, "kinetic_energy": "K 79%, N 21%"}, {"frequency_cm-1": 116, "symmetry": "Ag", "relative_intensity": null, "raman_active": true, "kinetic_energy": "N 56%, K 44%"}, {"frequency_cm-1": 122, "symmetry": "B3u (∥ a)", "relative_intensity": 75, "raman_active": false, "kinetic_energy": "K 64%, N 36%"}, {"frequency_cm-1": 123, "symmetry": "Au", "relative_intensity": null, "raman_active": false, "kinetic_energy": "N 88%", "motion": "turns N₅ groups"}, {"frequency_cm-1": 124, "symmetry": "B3u (∥ a)", "relative_intensity": 12, "raman_active": false, "kinetic_energy": "N 51%, K 49%"}, {"frequency_cm-1": 131, "symmetry": "B1u (∥ c)", "relative_intensity": 93, "raman_active": false, "kinetic_energy": "K 62%, N 38%"}, {"frequency_cm-1": 134, "symmetry": "Au", "relative_intensity": null, "raman_active": false, "kinetic_energy": "K 62%, N 38%"}, {"frequency_cm-1": 135, "symmetry": "B2g", "relative_intensity": null, "raman_active": true, "kinetic_energy": "K 56%, N 44%"}, {"frequency_cm-1": 137, "symmetry": "Ag", "relative_intensity": null, "raman_active": true, "kinetic_energy": "N 71%, K 29%"}, {"frequency_cm-1": 137, "symmetry": "B3u (∥ a)", "relative_intensity": 0, "raman_active": false, "kinetic_energy": "N 90%", "motion": "turns N₅ groups"}, {"frequency_cm-1": 137, "symmetry": "B3g", "relative_intensity": null, "raman_active": true, "kinetic_energy": "N 68%, K 32%", "motion": "turns N₅ groups"}, {"frequency_cm-1": 144, "symmetry": "B2g", "relative_intensity": null, "raman_active": true, "kinetic_energy": "N 74%, K 26%"}, {"frequency_cm-1": 147, "symmetry": "B3g", "relative_intensity": null, "raman_active": true, "kinetic_energy": "N 56%, K 44%", "motion": "turns N₅ groups"}, {"frequency_cm-1": 151, "symmetry": "B1u (∥ c)", "relative_intensity": 2, "raman_active": false, "kinetic_energy": "K 72%, N 28%"}, {"frequency_cm-1": 157, "symmetry": "B2u (∥ b)", "relative_intensity": 100, "raman_active": false, "kinetic_energy": "K 57%, N 43%"}, {"frequency_cm-1": 166, "symmetry": "B1g", "relative_intensity": null, "raman_active": true, "kinetic_energy": "K 63%, N 37%"}, {"frequency_cm-1": 781, "symmetry": "B1u (∥ c)", "relative_intensity": 0, "raman_active": false, "kinetic_energy": "N 100%", "motion": "bends N₅ groups"}, {"frequency_cm-1": 782, "symmetry": "B3u (∥ a)", "relative_intensity": 0, "raman_active": false, "kinetic_energy": "N 100%", "motion": "bends N₅ groups"}, {"frequency_cm-1": 782, "symmetry": "B3g", "relative_intensity": null, "raman_active": true, "kinetic_energy": "N 100%", "motion": "bends N₅ groups"}, {"frequency_cm-1": 782, "symmetry": "Au", "relative_intensity": null, "raman_active": false, "kinetic_energy": "N 100%", "motion": "bends N₅ groups"}, {"frequency_cm-1": 782, "symmetry": "B2g", "relative_intensity": null, "raman_active": true, "kinetic_energy": "N 100%", "motion": "bends N₅ groups"}, {"frequency_cm-1": 783, "symmetry": "B2u (∥ b)", "relative_intensity": 0, "raman_active": false, "kinetic_energy": "N 100%", "motion": "bends N₅ groups"}, {"frequency_cm-1": 783, "symmetry": "Ag", "relative_intensity": null, "raman_active": true, "kinetic_energy": "N 100%", "motion": "bends N₅ groups"}, {"frequency_cm-1": 784, "symmetry": "B1g", "relative_intensity": null, "raman_active": true, "kinetic_energy": "N 100%", "motion": "bends N₅ groups"}, {"frequency_cm-1": 1015, "symmetry": "B2u (∥ b)", "relative_intensity": 0, "raman_active": false, "kinetic_energy": "N 100%", "motion": "stretches N–N antisymmetrically"}, {"frequency_cm-1": 1016, "symmetry": "B1g", "relative_intensity": null, "raman_active": true, "kinetic_energy": "N 100%", "motion": "stretches N–N antisymmetrically"}, {"frequency_cm-1": 1016, "symmetry": "Au", "relative_intensity": null, "raman_active": false, "kinetic_energy": "N 100%", "motion": "stretches N–N antisymmetrically"}, {"frequency_cm-1": 1017, "symmetry": "B3g", "relative_intensity": null, "raman_active": true, "kinetic_energy": "N 100%", "motion": "stretches N–N antisymmetrically"}, {"frequency_cm-1": 1027, "symmetry": "Ag", "relative_intensity": null, "raman_active": true, "kinetic_energy": "N 100%", "motion": "stretches N–N antisymmetrically"}, {"frequency_cm-1": 1027, "symmetry": "B1u (∥ c)", "relative_intensity": 0, "raman_active": false, "kinetic_energy": "N 100%", "motion": "stretches N–N antisymmetrically"}, {"frequency_cm-1": 1027, "symmetry": "B3u (∥ a)", "relative_intensity": 0, "raman_active": false, "kinetic_energy": "N 100%", "motion": "stretches N–N antisymmetrically"}, {"frequency_cm-1": 1029, "symmetry": "B2g", "relative_intensity": null, "raman_active": true, "kinetic_energy": "N 100%", "motion": "stretches N–N antisymmetrically"}, {"frequency_cm-1": 1127, "symmetry": "B1u (∥ c)", "relative_intensity": 0, "raman_active": false, "kinetic_energy": "N 100%", "motion": "bends N₅ groups"}, {"frequency_cm-1": 1127, "symmetry": "Ag", "relative_intensity": null, "raman_active": true, "kinetic_energy": "N 100%", "motion": "bends N₅ groups"}, {"frequency_cm-1": 1128, "symmetry": "B2g", "relative_intensity": null, "raman_active": true, "kinetic_energy": "N 100%", "motion": "bends N₅ groups"}, {"frequency_cm-1": 1129, "symmetry": "B1g", "relative_intensity": null, "raman_active": true, "kinetic_energy": "N 100%", "motion": "bends N₅ groups"}, {"frequency_cm-1": 1130, "symmetry": "B3u (∥ a)", "relative_intensity": 0, "raman_active": false, "kinetic_energy": "N 100%", "motion": "bends N₅ groups"}, {"frequency_cm-1": 1130, "symmetry": "Au", "relative_intensity": null, "raman_active": false, "kinetic_energy": "N 100%", "motion": "bends N₅ groups"}, {"frequency_cm-1": 1132, "symmetry": "B2u (∥ b)", "relative_intensity": 0, "raman_active": false, "kinetic_energy": "N 100%", "motion": "bends N₅ groups"}, {"frequency_cm-1": 1133, "symmetry": "B3g", "relative_intensity": null, "raman_active": true, "kinetic_energy": "N 100%", "motion": "bends N₅ groups"}, {"frequency_cm-1": 1208, "symmetry": "B2g", "relative_intensity": null, "raman_active": true, "kinetic_energy": "N 100%", "motion": "stretches N–N symmetrically"}, {"frequency_cm-1": 1208, "symmetry": "B3u (∥ a)", "relative_intensity": 0, "raman_active": false, "kinetic_energy": "N 100%", "motion": "stretches N–N symmetrically"}, {"frequency_cm-1": 1209, "symmetry": "B1u (∥ c)", "relative_intensity": 0, "raman_active": false, "kinetic_energy": "N 100%", "motion": "stretches N–N symmetrically"}, {"frequency_cm-1": 1209, "symmetry": "Ag", "relative_intensity": null, "raman_active": true, "kinetic_energy": "N 100%", "motion": "stretches N–N symmetrically"}, {"frequency_cm-1": 1248, "symmetry": "B3u (∥ a)", "relative_intensity": 13, "raman_active": false, "kinetic_energy": "N 100%", "motion": "stretches N–N"}, {"frequency_cm-1": 1248, "symmetry": "Ag", "relative_intensity": null, "raman_active": true, "kinetic_energy": "N 100%", "motion": "stretches N–N"}, {"frequency_cm-1": 1248, "symmetry": "B1u (∥ c)", "relative_intensity": 31, "raman_active": false, "kinetic_energy": "N 100%", "motion": "stretches N–N"}, {"frequency_cm-1": 1249, "symmetry": "B2g", "relative_intensity": null, "raman_active": true, "kinetic_energy": "N 100%", "motion": "stretches N–N"}, {"frequency_cm-1": 1255, "symmetry": "Au", "relative_intensity": null, "raman_active": false, "kinetic_energy": "N 100%", "motion": "stretches N–N"}, {"frequency_cm-1": 1256, "symmetry": "B3g", "relative_intensity": null, "raman_active": true, "kinetic_energy": "N 100%", "motion": "stretches N–N"}, {"frequency_cm-1": 1256, "symmetry": "B2u (∥ b)", "relative_intensity": 40, "raman_active": false, "kinetic_energy": "N 100%", "motion": "stretches N–N"}, {"frequency_cm-1": 1259, "symmetry": "B1g", "relative_intensity": null, "raman_active": true, "kinetic_energy": "N 100%", "motion": "stretches N–N"}]}, "structure": {"cell": {"a": 7.902, "b": 6.351, "c": 7.333}, "sites": [["K", "4c", 0.0684, 0.25, 0.1545], ["N", "4c", 0.2254, 0.25, 0.5251], ["N", "8d", 0.0935, 0.1462, 0.7622], ["N", "8d", 0.1752, 0.0818, 0.6162]], "relaxed_in": "r²SCAN", "starting_structure": "a measured one from the Crystallography Open Database"}, "ground_state": {"method": "r²SCAN", "program": "dft", "energy_above_hull_meV_per_atom": 125, "magnetic_order": "none"}, "notes_on_the_results": {"notes": ["The second strongest line, at 131 cm⁻¹, is 93% as strong as the strongest, so a small error could make them change places.", "The Born charges, as means over directions and each element's atoms, are 1.23 for K and −0.25 for N. A line's dipole needn't follow from the mean Born charges, since their principal values run from −0.54 to 0.04 for N."]}, "run_times": {"this_property": ["r²SCAN DFPT Γ-point phonons, permittivity and Born charges with their ground state (24 atoms, 36 k-points, further k-points of its own for the field's response): 30 s on 16 vCPUs (AMD EPYC)."]}}